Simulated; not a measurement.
{"subject": "Diffusion of Ge in place of Al, with one Al vacancy, along the coincidence interface of Al3Sc(111) with O-terminated α-quartz SiO2(0001)", "series": ["Vacancies, alone or with a guest, diffusing along the coincidence interface of Al3Sc(111) with O-terminated α-quartz SiO2(0001), in which the moving element changes", "Diffusion of Ge in place of Al, with one Al vacancy, along interfaces of Al3Sc (L12), in which the liner or cap changes"], "method": "Plane-wave PAW r²SCAN, at a cutoff of 540 eV, with no spin–orbit coupling, zero-point energy, tunnelling or entropy. The periodic cell has 148 sites and one defect, 10.0 Å from its images. Its size is fixed, as are the atoms at its second interface, 15.5 Å away through the Al3Sc and 10.6 Å on the other side. The perfect crystal's cell has 108 sites, and meshes that are about as dense. A learned potential proposed the defect's forms and the hops between them, some of several atoms at once, from 4.5 Å into the Al3Sc, where heights are negative, to 1.0 Å beyond the interface. The guest wasn't tried on the sites of the SiO2 or inside that, where it may lie lower. An optimiser of ours then relaxed on r²SCAN's forces the forms that might be lowest, and the forms and saddles of the lowest routes, aiming at 0.03 eV/Å, on 4 k-points and with a Gaussian smearing of 0.25 eV. Those runs had no spin. It passed by those of the host's hops that the potential, corrected by the case's DFT results, put about 0.3 eV or more under their route's top. Hops in which atoms pass from site to site in a ring round the cell, or that take an antisite about half its width from the rest of the defect, were left out. Each relaxed hop was traced from end to end, in steps that move no atom by more than about 1 Å, so a short one may have no points but its ends and its top. No frequencies were calculated. Each energy is a single point on 27 k-points, with a search for lower electronic states, extrapolated from a smearing of 0.15 eV. There the program solves a few k-points and interpolates to the rest, and the search's trials take a coarser mesh. The other methods are such single points on r²SCAN's deciding structures, on 27 k-points, scaled to their own volume of Al3Sc: PBEsol (510 eV, lengths × 0.9961) and RPBE (510 eV, lengths × 1.0128). Lengths, charges and moments are r²SCAN's. A route is a chain of hops that carries Ge on without end, at least partly along the named direction, and its migration barrier is its highest point over that defect's lowest form. A guest and its vacancy or extra atom travel together, within about half the cell's width, so routes on which they part are left out. Of the host's atoms only Al was sent from site to site, so forms and routes with antisites weren't sought, though any that turned up count. They could raise or lower the barrier. Each migration barrier counts from the lowest state in its own cell, so where the interface binds the mover it can have a higher one than the crystal and still carry more.", "known_errors": "In random cases without a gap, a second search, twice as hard and on another potential, changed the easiest direction's value by 0.03 eV on average (2% of the mean value), and by over 0.1 eV in 4 of 32, and the other direction's by 0.02 eV on average (1% of the mean value), and by over 0.1 eV in 3 of 32. In tests, mostly of metals' grain boundaries, a new search in a cell of about twice the area changed the easiest direction's value by 0.15 eV on average (8% of the mean value), and by over 0.1 eV in 7 of 12, and the other direction's by 0.13 eV on average (6% of the mean value), and by over 0.1 eV in 3 of 11. One ordered boundary or interface at 0 K isn't a real one, which is more disordered and has many routes. ", "lab_check": "This sort missed its lab check, of activation energies along wires' interfaces. Differences between liners or caps were off by 0.39 eV, or 128% of their measured size. Real liners and caps are often amorphous, and ours are crystals.", "clean_interface": {"method": "r²SCAN", "surface_cells_of_wire_and_partner": [3, 4], "angle_between_their_shortest_lattice_vectors_deg": 30.0, "wire_strain_percent": 0, "partner_principal_strains_percent": [1.7, 1.7], "wire_thickness_A": 15.5, "partner_thickness_A": 10.6, "wire_atoms_in_a_full_layer": 12, "wire_atoms_added_at_the_interface": 8, "wires_outer_layers": [{"atoms": 8, "spacing_from_the_partners_first_layer_A": 1.27}], "pairs_across_the_interface": {"Al-O": {"shortest_A": 1.75, "within_2.24_A": {"pairs_per_nm2": 10.4, "mean_A": 1.86}}, "Al-Si": {"shortest_A": 2.98}, "Sc-O": {"shortest_A": 2.05, "within_2.83_A": {"pairs_per_nm2": 6.9, "mean_A": 2.21}}, "Sc-Si": {"shortest_A": 3.06, "within_3.37_A": {"pairs_per_nm2": 2.3, "mean_A": 3.07}}}, "work_of_parting_one_layer_within_the_wire_J_m2": 2.08, "partner": "Every layer of it has distorted, by 0.23 to 0.9 Å.", "found_by": "learned potentials' searches over translations and the number of the wire's formula units, with the lowest forms relaxed in r²SCAN. The orientation and termination were chosen, and the interface was kept sharp."}, "in_the_perfect_crystal": [{"defect": "Ge in place of Al, with one Al vacancy", "searched": {"PET-MAD": {"starts": 30, "forms": 9, "paths": 22}, "r²SCAN": {"forms": 3, "paths": 3, "further_tops_looked_at": 3}}, "forms": [{"form": "A", "Ge": {"neighbours_A": {"Sc": [2.82, 2.82, 2.86, 2.86], "Al": [2.88, 2.88, 2.93, 2.94, 2.95, 2.96, 2.96]}, "next_atom_beyond_those_A": 4.01, "Voronoi_volume_A3": 18.5, "from_the_nearest_Al_site_A": 0.06, "Bader_charge_e": -1.43}, "emptiest_Al_site_before_it_was_emptied": {"neighbours_A": {"Sc": [2.89, 2.89, 2.89, 2.89], "Al": [2.89, 2.89, 2.89, 2.89, 2.89, 2.89, 2.89, 2.89]}, "next_atom_beyond_those_A": 4.09, "Voronoi_volume_A3": 17.1}, "nearest_atom_to_that_site_now_A": 2.83, "Ge_to_that_A": 2.83, "over_the_lowest_form_eV": {"r²SCAN": 0.0}}, {"form": "B", "Ge": {"neighbours_A": {"Sc": [2.81, 2.81, 2.86, 2.86], "Al": [2.91, 2.92, 2.93, 2.93, 2.93, 2.93, 2.96, 2.96]}, "next_atom_beyond_those_A": 4.07, "Voronoi_volume_A3": 17.2, "from_the_nearest_Al_site_A": 0.04, "Bader_charge_e": -1.45}, "emptiest_Al_site_before_it_was_emptied": {"neighbours_A": {"Sc": [2.89, 2.89, 2.89, 2.89], "Al": [2.89, 2.89, 2.89, 2.89, 2.89, 2.89, 2.89, 2.89]}, "next_atom_beyond_those_A": 4.09, "Voronoi_volume_A3": 17.1}, "nearest_atom_to_that_site_now_A": 2.85, "Ge_to_that_A": 4.05, "over_the_lowest_form_eV": {"r²SCAN": 0.27}}], "main_hops": [{"hop": 1, "between_forms": ["A", "A"], "atoms_that_move_A": [["Ge", 2.78]], "Ge_at_the_top": {"neighbours_A": {"Al": [2.51, 2.51, 2.93, 2.94], "Sc": [2.71, 2.71]}, "next_atom_beyond_those_A": 3.51, "Voronoi_volume_A3": 21.3, "Bader_charge_e": -1.47}, "top_over_its_two_ends_eV": {"r²SCAN": [0.94, 0.94]}, "top_over_the_lowest_form_eV": {"r²SCAN": 0.94}}, {"hop": 2, "between_forms": ["A", "B"], "atoms_that_move_A": [["Al", 2.87]], "Al_at_the_top": {"neighbours_A": {"Al": [2.52, 2.52, 2.86, 2.91], "Sc": [2.8, 2.8]}, "next_atom_beyond_those_A": 3.53, "Voronoi_volume_A3": 21.6, "Bader_charge_e": -0.76}, "top_over_its_two_ends_eV": {"r²SCAN": [1.22, 0.94]}, "top_over_the_lowest_form_eV": {"r²SCAN": 1.22}}], "lowest_route_in_any_direction": {"hops_in_a_repeat": 6, "repeat_A": 4.09, "highest_hop": 2, "migration_barrier_eV": {"r²SCAN": 1.22, "PBEsol": 1.15, "RPBE": 1.05}}}], "at_the_interface": [{"defect": "Ge in place of Al, with one Al vacancy", "searched": {"PET-MAD": {"starts": 242, "forms": 279, "paths": 347}, "r²SCAN": {"forms": 36, "paths": 22, "further_tops_looked_at": 21}}, "forms": [{"form": "A", "Ge": {"height_A": -1.08, "neighbours_A": {"Al": [2.6, 2.64, 2.65, 2.68, 3.25], "Sc": [2.69, 2.69, 2.92], "O": [3.07]}, "next_atom_beyond_those_A": 3.29, "Voronoi_volume_A3": 17.5, "from_the_nearest_Al_site_A": 0.43}, "emptiest_Al_site_before_it_was_emptied": {"height_A": -0.8, "neighbours_A": {"O": [1.89]}, "next_atom_beyond_those_A": 2.56, "Voronoi_volume_A3": 19.0}, "nearest_atom_to_that_site_now_A": 2.34, "Ge_to_that_A": 5.49, "host_atoms_well_off_their_sites": 4, "over_the_lowest_form_eV": {"r²SCAN": 0.0}}, {"form": "B", "Ge": {"height_A": -2.77, "neighbours_A": {"Al": [2.75, 2.87, 2.89, 2.98, 2.99, 3.13, 3.18], "Sc": [2.83, 2.85, 3.02]}, "next_atom_beyond_those_A": 3.72, "Voronoi_volume_A3": 21.4, "from_the_nearest_Al_site_A": 0.14}, "emptiest_Al_site_before_it_was_emptied": {"height_A": -0.8, "neighbours_A": {"O": [1.89]}, "next_atom_beyond_those_A": 2.56, "Voronoi_volume_A3": 19.0}, "nearest_atom_to_that_site_now_A": 2.2, "Ge_to_that_A": 2.81, "over_the_lowest_form_eV": {"r²SCAN": 0.86}}, {"form": "C", "Ge": {"height_A": -1.05, "neighbours_A": {"Al": [2.51, 2.69, 2.7, 2.81], "Sc": [2.7]}, "next_atom_beyond_those_A": 3.12, "Voronoi_volume_A3": 20.5, "from_the_nearest_Al_site_A": 0.85}, "emptiest_Al_site_before_it_was_emptied": {"height_A": -2.87, "neighbours_A": {"Al": [2.64, 2.78, 2.83, 2.93, 2.95, 3.01, 3.01, 3.02], "Sc": [2.87, 2.93, 3.08]}, "next_atom_beyond_those_A": 3.76, "Voronoi_volume_A3": 18.4}, "nearest_atom_to_that_site_now_A": 2.61, "Ge_to_that_A": 3.7, "over_the_lowest_form_eV": {"r²SCAN": 2.58}}], "main_hops": [{"hop": 1, "between_forms": ["C", "one that isn't listed"], "atoms_that_move_A": [["Ge", 3.46]], "Ge_at_the_top": {"height_A": -1.04, "neighbours_A": {"Al": [2.46, 2.6, 2.78, 2.96], "Sc": [2.7], "O": [3.15]}, "next_atom_beyond_those_A": 3.25, "Voronoi_volume_A3": 20.9}, "top_over_the_lowest_form_eV": {"r²SCAN": 2.6}}, {"hop": 2, "between_forms": ["B", "one that isn't listed"], "atoms_that_move_A": [["Al", 2.92], ["Al", 2.75], ["Ge", 2.23]], "Ge_at_the_top": {"height_A": -1.49, "neighbours_A": {"Al": [2.53, 2.55, 2.62, 2.7, 2.73, 3.12], "Sc": [2.95]}, "next_atom_beyond_those_A": 3.42, "Voronoi_volume_A3": 19.9}, "top_over_the_lowest_form_eV": {"r²SCAN": 2.62}}, {"hop": 3, "between_forms": ["C", "B"], "atoms_that_move_A": [["Al", 2.76], ["Ge", 2.12]], "Ge_at_the_top": {"height_A": -1.31, "neighbours_A": {"Al": [2.51, 2.63, 2.64, 2.73], "Sc": [2.75]}, "next_atom_beyond_those_A": 3.21, "Voronoi_volume_A3": 20.7}, "top_over_its_two_ends_eV": {"r²SCAN": [0.13, 1.85]}, "top_over_the_lowest_form_eV": {"r²SCAN": 2.71}}], "lowest_route_along_[10-1]": {"highest_hop": 3, "migration_barrier_eV": {"r²SCAN": 2.71, "PBEsol": 2.56, "RPBE": 2.53}}, "lowest_route_along_[-12-1]": {"highest_hop": 3, "migration_barrier_eV": {"r²SCAN": 2.71, "PBEsol": 2.56, "RPBE": 2.53}}}], "result": {"in the perfect crystal": {"migration_barrier_eV": {"r²SCAN": 1.22, "PBEsol": 1.15, "RPBE": 1.05}}, "along [10-1]": {"migration_barrier_eV": {"r²SCAN": 2.71, "PBEsol": 2.56, "RPBE": 2.53}}, "along [-12-1]": {"migration_barrier_eV": {"r²SCAN": 2.71, "PBEsol": 2.56, "RPBE": 2.53}}, "segregation_energy_eV_negative_if_bound": {"r²SCAN": -2.64, "PBEsol": -2.35, "RPBE": -2.51}, "easiest_top_over_the_lowest_state_in_the_perfect_crystal_eV": {"r²SCAN": 0.07, "PBEsol": 0.21, "RPBE": 0.02}, "easiest_direction_less_the_perfect_crystal_eV": {"r²SCAN": 1.49, "PBEsol": 1.41, "RPBE": 1.48}, "agreement": "The methods agree on the sign. In r²SCAN, PBEsol and RPBE the migration barrier is higher along the interface. They span 0.08 eV, or 5% of the largest.", "with_the_segregation_energy_counted": {"about": "That difference plus the segregation energy is the change in the activation energy of the flux that this defect carries, while it's dilute and in equilibrium with the perfect crystal. A strongly bound one soon fills its sites, and then gains less. Another defect may carry more.", "easiest_direction_less_the_perfect_crystal_eV": {"r²SCAN": -1.15, "PBEsol": -0.94, "RPBE": -1.03}, "agreement": "The methods agree on the sign. In r²SCAN, PBEsol and RPBE that flux has a lower activation energy along the interface. They span 0.21 eV, or 18% of the largest."}, "log10_rates": {"about": "The common logarithm of (kT/h) exp(−E/kT), per second, with that migration barrier as E. The prefactor is assumed, and entropies and correlation are left out, so it may be off by a few powers of ten. It's for a defect that is already there.", "at_100_C": {"easiest direction": {"r²SCAN": -23.7, "PBEsol": -21.7, "RPBE": -21.3, "spread": 2.4}, "perfect crystal": {"r²SCAN": -3.6, "PBEsol": -2.6, "RPBE": -1.3, "spread": 2.3}}, "at_400_C": {"easiest direction": {"r²SCAN": -7.1, "PBEsol": -6.0, "RPBE": -5.8, "spread": 1.3}, "perfect crystal": {"r²SCAN": 4.0, "PBEsol": 4.5, "RPBE": 5.3, "spread": 1.3}}}}, "structures": {"of": "Ge in place of Al, with one Al vacancy, at the interface, relaxed in r²SCAN", "cell_A": [[8.6688, 5.0049, 0.0], [-8.6688, 5.0049, 0.0], [-0.9895, 0.6145, 26.0755]], "interface_at_z_A": 13.04, "symbols": "Sc Sc Sc Si Si Si Si O O O O O O O O Al Al Al Al Al Al Al Al Al Sc Sc Sc Sc Sc Sc Sc Sc Sc Sc Sc Sc Sc Sc Sc O O O O O O O O Si Si Si Si O O O O O O O O Si Si Si Si O O O O O O O O Si Si Si Si O O O O O O O O Si Si Si Si O O O O O O O O Sc Sc Al Al Al Al Al Al Al Al Al Al Al Al Al Al Al Al Al Al Al Al Al Al Al Al Al Al Al Al Al Al Al Al Al Al Al Al Al Al Al Al Al Al Al Al Al Al Al Al Al Ge", "lowest_form_A": [[6.62, 5.9, 24.07], [3.77, 0.8, 24.43], [0.77, 5.94, 24.16], [2.35, 1.06, 21.57], [6.81, -1.49, 21.54], [7.24, 3.11, 21.75], [2.38, 6.01, 21.69], [2.1, 2.58, 21.96], [6.52, -0.01, 22.06], [7.32, 4.43, 22.68], [1.9, 7.37, 22.42], [2.56, 5.07, 23.05], [7.75, 2.05, 22.97], [7.21, -2.46, 22.8], [2.21, 0.18, 22.99], [-0.45, 3.31, 24.2], [0.95, 0.93, 24.43], [4.86, -1.76, 24.42], [5.02, 3.24, 24.4], [6.53, 0.67, 23.71], [2.22, 3.28, 23.62], [2.31, 8.43, 23.85], [3.84, 5.72, 24.38], [-0.73, 8.46, 24.28], [1.83, 8.5, 0.44], [7.6, -1.39, 0.4], [4.69, 3.52, 0.65], [4.72, 6.88, 2.91], [1.84, 1.9, 2.88], [7.62, 1.91, 2.88], [7.63, 5.25, 5.27], [4.73, 0.22, 5.25], [1.85, 5.25, 5.26], [1.85, 8.55, 7.6], [7.62, -1.4, 7.61], [4.74, 3.57, 7.66], [4.73, 6.95, 10.07], [1.9, 1.93, 9.86], [7.63, 1.94, 9.89], [3.74, 2.99, 13.6], [-0.48, 5.22, 13.71], [-0.5, -0.57, 13.56], [4.14, -2.16, 13.26], [0.89, 2.98, 13.44], [5.64, 1.11, 13.37], [6.36, 6.5, 13.61], [1.5, 7.77, 14.06], [0.37, 4.15, 14.49], [4.74, 2.04, 14.39], [5.02, 6.96, 14.36], [0.56, 8.89, 14.71], [3.88, 0.92, 15.21], [8.11, -1.71, 15.51], [8.32, 3.24, 15.87], [4.04, 5.82, 14.99], [1.62, 4.8, 15.26], [5.74, 2.86, 15.33], [5.46, -2.08, 15.59], [1.33, 0.19, 15.33], [2.66, 0.58, 16.2], [6.78, -1.71, 16.43], [6.82, 3.3, 16.43], [2.87, 5.43, 16.05], [2.38, 1.85, 17.17], [6.51, -0.24, 17.02], [6.42, 4.79, 16.91], [2.39, 6.75, 16.87], [3.36, 4.31, 17.14], [6.82, 2.31, 17.69], [7.07, -2.77, 17.61], [3.08, -0.7, 17.07], [2.84, 3.1, 18.09], [6.9, 0.78, 18.2], [6.94, 5.72, 18.13], [2.78, 7.95, 17.87], [4.04, 2.67, 19.1], [-0.29, 5.42, 18.73], [-0.32, 10.1, 18.62], [4.11, 7.53, 18.67], [1.56, 3.57, 18.96], [5.8, 0.69, 19.38], [5.88, 5.71, 19.37], [1.58, 8.26, 18.92], [0.46, 4.43, 19.76], [4.89, 1.77, 20.16], [4.81, 6.79, 19.91], [0.56, 9.25, 19.67], [3.87, 0.88, 21.05], [-0.63, 3.47, 20.47], [-0.37, 8.27, 20.55], [3.71, 6.01, 20.8], [1.15, 5.38, 20.87], [5.81, 2.73, 21.11], [5.5, -2.12, 20.84], [1.33, 0.36, 20.54], [4.58, -0.32, 12.37], [8.15, -3.55, 12.86], [3.26, 1.03, 0.58], [4.72, -1.44, 0.64], [0.36, 1.08, 0.51], [0.38, 6.06, 0.5], [1.85, 3.61, 0.5], [6.15, 1.08, 0.62], [6.2, 6.04, 0.58], [7.57, 3.58, 0.48], [3.33, 6.04, 0.43], [6.18, -0.63, 2.9], [7.62, -3.1, 2.87], [3.26, -0.62, 2.9], [3.26, 4.41, 2.9], [4.73, 1.88, 2.94], [0.38, 4.4, 2.86], [0.39, 9.41, 2.87], [1.83, 6.9, 2.87], [6.17, 4.4, 2.94], [0.4, 2.75, 5.25], [1.84, 0.23, 5.24], [6.18, -2.27, 5.26], [6.18, 2.74, 5.27], [7.62, 0.24, 5.25], [3.29, 2.74, 5.26], [3.3, 7.72, 5.26], [4.74, 5.24, 5.28], [0.4, 7.75, 5.23], [3.31, 1.06, 7.58], [4.74, -1.46, 7.6], [0.38, 1.09, 7.61], [0.4, 6.08, 7.6], [1.85, 3.62, 7.63], [6.16, 1.06, 7.61], [6.19, 6.08, 7.68], [7.62, 3.6, 7.6], [3.3, 6.06, 7.69], [6.28, -0.61, 10.14], [7.65, -3.05, 9.99], [3.33, -0.6, 9.85], [1.84, 6.84, 10.14], [4.78, 1.87, 9.97], [0.44, 4.44, 10.02], [0.45, 9.46, 9.93], [6.18, 4.46, 10.17], [-1.43, 5.94, 12.47], [3.3, 4.4, 10.21], [2.43, 7.78, 12.58], [2.43, 2.83, 12.46], [-0.7, -1.56, 12.07], [1.99, 10.27, 11.96]], "top_of_the_easiest_route_A": [[6.62, 5.9, 24.07], [3.77, 0.8, 24.43], [0.77, 5.94, 24.16], [2.35, 1.06, 21.57], [6.81, -1.49, 21.54], [7.24, 3.11, 21.75], [2.38, 6.01, 21.69], [2.1, 2.58, 21.96], [6.52, -0.01, 22.06], [7.32, 4.43, 22.68], [1.9, 7.37, 22.42], [2.56, 5.07, 23.05], [7.75, 2.05, 22.97], [7.21, -2.46, 22.8], [2.21, 0.18, 22.99], [-0.45, 3.31, 24.2], [0.95, 0.93, 24.43], [4.86, -1.76, 24.42], [5.02, 3.24, 24.4], [6.53, 0.67, 23.71], [2.22, 3.28, 23.62], [2.31, 8.43, 23.85], [3.84, 5.72, 24.38], [-0.73, 8.46, 24.28], [1.81, 8.49, 0.44], [7.59, -1.4, 0.39], [4.67, 3.51, 0.65], [4.67, 6.85, 2.91], [1.8, 1.88, 2.88], [7.58, 1.89, 2.88], [7.58, 5.21, 5.26], [4.69, 0.18, 5.27], [1.78, 5.22, 5.22], [1.78, 8.56, 7.58], [7.55, -1.46, 7.56], [4.66, 3.54, 7.68], [4.63, 6.85, 10.08], [1.82, 1.97, 9.9], [7.63, 1.88, 9.98], [3.07, 2.97, 14.15], [-0.63, 5.67, 13.96], [0.33, 0.35, 13.42], [3.97, -2.0, 13.46], [0.63, 3.47, 13.29], [5.19, 1.6, 13.3], [6.16, 6.52, 13.67], [1.08, 7.86, 13.7], [0.16, 4.42, 14.55], [4.33, 2.12, 14.59], [4.83, 7.0, 14.44], [0.5, 9.17, 14.53], [3.85, 0.7, 15.24], [7.86, -1.65, 15.32], [7.76, 3.68, 15.13], [3.85, 5.82, 14.99], [1.38, 4.91, 15.47], [5.3, 2.89, 15.61], [5.31, -2.17, 15.75], [1.41, -0.21, 15.71], [2.73, 0.46, 16.39], [6.69, -1.74, 16.45], [6.66, 3.38, 16.28], [2.72, 5.5, 16.12], [2.45, 1.86, 17.16], [6.48, -0.28, 17.07], [6.34, 4.76, 17.05], [2.35, 6.91, 16.84], [3.24, 4.42, 17.21], [7.2, 2.26, 17.32], [7.16, -2.82, 17.58], [3.29, -0.63, 17.42], [2.82, 3.13, 18.1], [7.01, 0.85, 18.09], [7.0, 5.7, 18.18], [2.84, 7.94, 17.98], [4.06, 2.79, 19.1], [-0.23, 5.41, 18.67], [-0.25, 10.05, 18.57], [4.13, 7.31, 18.68], [1.52, 3.48, 18.98], [5.92, 0.97, 19.27], [6.04, 5.72, 19.49], [1.65, 8.21, 19.04], [0.46, 4.42, 19.75], [4.89, 1.86, 20.13], [4.87, 6.73, 19.98], [0.58, 9.23, 19.69], [3.85, 0.91, 20.95], [-0.65, 3.49, 20.46], [-0.41, 8.26, 20.52], [3.76, 5.96, 20.88], [1.18, 5.38, 20.84], [5.77, 2.77, 21.16], [5.48, -2.09, 20.85], [1.3, 0.35, 20.58], [4.49, -0.19, 12.46], [7.85, -3.05, 12.84], [3.25, 1.01, 0.58], [4.7, -1.46, 0.64], [0.34, 1.07, 0.51], [0.36, 6.05, 0.49], [1.83, 3.6, 0.5], [6.13, 1.07, 0.62], [6.17, 6.03, 0.57], [7.55, 3.57, 0.48], [3.31, 6.03, 0.43], [6.15, -0.65, 2.9], [7.58, -3.12, 2.86], [3.23, -0.64, 2.89], [3.22, 4.38, 2.89], [4.69, 1.85, 2.94], [0.34, 4.38, 2.85], [0.36, 9.39, 2.87], [1.79, 6.88, 2.86], [6.14, 4.38, 2.93], [0.33, 2.71, 5.22], [1.79, 0.21, 5.23], [6.12, -2.3, 5.25], [6.12, 2.7, 5.28], [7.57, 0.22, 5.25], [3.24, 2.71, 5.26], [3.23, 7.72, 5.25], [4.68, 5.2, 5.29], [0.35, 7.72, 5.24], [3.24, 1.02, 7.59], [4.66, -1.47, 7.67], [0.32, 1.04, 7.62], [0.38, 6.01, 7.64], [1.75, 3.52, 7.54], [6.13, 1.02, 7.62], [6.1, 6.04, 7.65], [7.59, 3.51, 7.61], [3.24, 6.09, 7.59], [6.14, -0.7, 10.09], [7.58, -3.13, 9.94], [3.15, -0.71, 9.97], [2.68, 4.73, 9.82], [4.71, 1.65, 9.9], [0.15, 4.31, 10.17], [0.37, 9.44, 10.0], [6.29, 4.46, 10.0], [-0.16, 6.78, 12.68], [2.48, 7.82, 12.35], [5.96, 2.64, 12.03], [2.27, 3.08, 12.58], [1.71, 0.41, 12.11], [4.31, 4.68, 11.73]]}, "run_times": ["search for forms and paths on the learned potential PET-MAD, 2 runs (147 atoms): 2,732 to 5,592 s each on 16 vCPUs (AMD EPYC, Intel Xeon).", "r²SCAN relaxations of forms, paths and saddles in the DFT code, 17 runs (147 atoms): 10 to 197 s each on one H100.", "force constants on the learned potential PET-MAD, from which DFT's optimiser starts, 13 runs (147 atoms): 52 to 564 s each on 8 vCPUs (AMD EPYC, Intel Xeon).", "search for forms and paths on the learned potential PET-MAD, 17 runs (107 to 147 atoms): 3 to 1,152 s each on 8 vCPUs (AMD EPYC, Intel Xeon).", "r²SCAN single point, with a search for lower electronic states, in the DFT code, 6 runs (147 atoms): 33 to 37 s each on one H100.", "PBEsol stresses of the perfect crystal, for its lattice, in the DFT code (4 atoms): 5 s on 16 vCPUs (AMD EPYC).", "PBEsol single point, with a search for lower electronic states, in the DFT code, 2 runs (147 atoms): 19 to 32 s each on one H100.", "RPBE stresses of the perfect crystal, for its lattice, in the DFT code (4 atoms): 5 s on 16 vCPUs (AMD EPYC).", "RPBE single point, with a search for lower electronic states, in the DFT code, 2 runs (147 atoms): 22 to 26 s each on one H100.", "r²SCAN single point, with a search for lower electronic states, in the DFT code (148 atoms): 692 s on 16 vCPUs (AMD EPYC).", "PBEsol single point, with a search for lower electronic states, in the DFT code (148 atoms): 256 s on 16 vCPUs (AMD EPYC).", "RPBE single point, with a search for lower electronic states, in the DFT code (148 atoms): 283 s on 16 vCPUs (AMD EPYC).", "r²SCAN relaxations of forms, paths and saddles in the DFT code, 7 runs (107 atoms): 137 to 415 s each on 8 vCPUs (AMD EPYC 9755).", "r²SCAN single point, with a search for lower electronic states, in the DFT code, 5 runs (107 to 108 atoms): 359 to 534 s each on 8 vCPUs (AMD EPYC, AMD EPYC 9755).", "PBEsol single point, with a search for lower electronic states, in the DFT code, 3 runs (107 to 108 atoms): 149 to 197 s each on 8 vCPUs (AMD EPYC, AMD EPYC 9755).", "RPBE single point, with a search for lower electronic states, in the DFT code, 3 runs (107 to 108 atoms): 138 to 211 s each on 8 vCPUs (AMD EPYC, AMD EPYC 9755)."]}